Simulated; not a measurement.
{"formula": "CsSr2Cr2F11", "space_group": "I4/mmm", "property": "relaxed structure and formation energy", "method": {"name": "r²SCAN+U (U = 1 eV on Cr)", "program": "dft", "known_error": "On oxides and halides with a U in our tests, it missed measured formation enthalpies by 0.03 eV per atom and volumes by 1% on average. Its competing phases and elements may have used any of our builds. Put on one zero, their energies agreed within 0.13 meV per atom in nine of ten, but about one magnetic run in fifty ended in another state."}, "notes": ["A learned potential took the relaxation's first steps, and DFT finished it. No distortion of lower symmetry was looked for, except any that an order of spins or orbitals brings, so the crystal may be unstable against one.", "The hull is built from a list of measured and predicted phases of these elements, in the same method. Most of those were relaxed by a learned potential and then loosely by DFT, which in a few left the potential's cell as it was.", "The energies of the metals with a U, and of O₂, F₂ and Cl₂, each have a shift that is fitted to measured formation enthalpies.", "In our tests on fluorides of Cr and Co, the method favoured the metal's higher valence by about 0.2 eV per metal atom, which bears on the energy above the hull.", "A label such as F1 counts that element's sites, in the structure's order.", "The formation energy is relative to bcc Cs, fcc Sr (ferromagnetic in r²SCAN, unlike the real metal; the moments lower that metal by about 8 meV per Sr atom), Cr's fitted energy and F₂'s fitted energy.", "Our list of phases has no other structure of this formula, so none was compared.", "In our tests on five chlorides and bromides, the gap in r²SCAN with a U was up to 1.5 eV too narrow. We have tested no fluoride, whose gap may be several eV too narrow.", "r²SCAN+U can choose the wrong magnetic order, or give one to a crystal that really has none."], "structure": {"cell": {"a": 5.815, "c": 14.97}, "sites": [["Cs", "2a", 0, 0, 0], ["Sr", "4d", 0, 0.5, 0.25], ["Cr", "4e", 0, 0, 0.3706], ["F", "2b", 0, 0, 0.5], ["F", "4e", 0, 0, 0.2452], ["F", "16m", 0.2306, 0.2306, 0.3596]], "relaxed_in": "r²SCAN+U (U = 1 eV on Cr)", "before_relaxation": {"source": "a calculated one, made by putting other elements into a structure from the Materials Project or the Crystallography Open Database and relaxing it with the learned potential PET-OMat", "space_group": "I4/mmm", "cell": {"a": 5.951, "c": 15.145}, "sites": [["Cs", "2a", 0, 0, 0], ["Sr", "4d", 0, 0.5, 0.25], ["Cr", "4e", 0, 0, 0.37], ["F", "2b", 0, 0, 0.5], ["F", "4e", 0, 0, 0.244], ["F", "16m", 0.2296, 0.2296, 0.359]]}}, "values": {"formation_energy_eV_per_atom": -3.531, "energy_above_hull_meV_per_atom": 2, "band_gap_eV": 4.17, "gap_is_direct": false, "least_direct_gap_eV": 4.2, "density_g_per_cm3": 4.08, "volume_Å3_per_atom": 15.82, "magnetic_order": "antiferromagnetic", "kind_of_order_is_decided_in_this_method": true, "net_moment_μB_per_formula_unit": 0.0, "dimensions_of_bonding": 3, "is_polar": false, "nearest_neighbours_Å": {"Cr–F": 1.88, "Sr–F": 2.64, "Cs–F": 3.05}, "neighbours": {"Cs": "8 F at 3.05 Å [distorted CsF₈ cube; 2 more F at 3.67 Å]", "Sr": "12 F (8 at 2.64 and 4 at 2.91 Å) [distorted SrF₁₂ cuboctahedron]", "Cr": "6 F (1 at 1.88, 4 at 1.90 and 1 at 1.94 Å) [CrF₆ octahedron, angles 85 to 95°]", "F1": "2 Cr at 1.94 Å (180° apart)", "F2": "1 Cr at 1.88 Å and 4 Sr at 2.91 Å", "F3": "1 Cr at 1.90 Å, 2 Sr at 2.64 Å and 1 Cs at 3.05 Å"}, "shortest_distances_of_other_pairs_Å": {"Sr–Cr": 3.42, "Cr–Cr": 3.88}, "lowest_mixture_of_other_formulas": [{"formula": "SrCrF5", "space_group": "P2_12_12_1", "share_of_atoms": 0.438, "formation_energy_eV_per_atom": -3.578, "structure_is_by_analogy": true}, {"formula": "CsCrF4", "space_group": "P-62m", "share_of_atoms": 0.375, "formation_energy_eV_per_atom": -3.119, "structure_is_from": "the Materials Project"}, {"formula": "SrF2", "space_group": "Fm-3m", "share_of_atoms": 0.188, "formation_energy_eV_per_atom": -4.254, "structure_is_from": "the Materials Project"}], "energy_above_that_mixture_meV_per_atom": 2}, "notes_on_the_results": {"notes": ["Through its 12 F, Sr shares faces with 4 Sr and 4 Cr, and corners with 4 Sr. Through its 6 F, Cr shares faces with 4 Sr, and a corner with 1 Cr (Cr–F–Cr 180°). That count leaves out Cs.", "Occupations of the d shells' natural orbitals, out of 1 for each spin, with U = 1 eV on Cr: Cr, majority 0.98 × 3, 0.25, 0.24 and minority 0.20 × 2, 0.09 × 3.", "The band gap is indirect, from the zone-boundary point k = (0.5, 0.5, 0.5) to the zone-boundary point k = (0, 0, 1). The least direct gap lies at the zone-boundary point k = (0, 0, 1). Here k is in the reciprocal axes of the conventional cell."]}, "run_times": {"relaxation_and_ground_state": ["r²SCAN+U single point, 10 runs (spin-polarised): from 14 s (16 atoms, 32 k-points, light settings) to 63 s (16 atoms, 147 k-points) on 4 vCPUs (Intel Xeon), summing to 6.4 min.", "r²SCAN+U single point, 2 runs (32 atoms, 32 k-points, spin-polarised, light settings): 9 to 16 s each on 16 vCPUs.", "r²SCAN+U relaxation (16 atoms, 32 k-points, spin-polarised, 6 steps): 36 s on 4 vCPUs (Intel Xeon).", "r²SCAN+U single point (16 atoms, 32 k-points, light settings): 89 s on 4 vCPUs (Intel Xeon).", "r²SCAN+U single point with band energies, 2 runs (16 atoms, 147 k-points, spin-polarised): 13 s (bands at 15 k-points) and 21 s (bands at 41 k-points) on 16 vCPUs (AMD EPYC).", "Together these used 50 vCPU-minutes."]}}